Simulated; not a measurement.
{"formula": "Ba2PdAl7", "space_group": "P-4m2", "property": "Bader charges", "method": {"name": "r²SCAN, with Bader's analysis of the density", "program": "our DFT code", "known_error": "In our tests on over 100 crystals, our DFT code's and VASP's mean charges of an element differed by 0.01 e in the median, and by about 0.3 e at most, in perchlorates, where our DFT code's match a calculation with all the electrons."}, "notes": ["Sites are numbered by element in the order of the structure's list, and are given only where an element's atoms differ by 0.05 e or more.", "A Bader charge is not an oxidation state: in a salt it's usually smaller, and in an alloy it also counts how the atoms share the space.", "Our own script averages the atoms' charges, and gives any maximum of the density on a bond between two like atoms of a non-metal or metalloid to those atoms.", "Electrons between the atoms, as in an electride, count as an atom's unless the density has a maximum there."], "values": {"mean_charges_e": {"Ba": 1.15, "Pd": -1.58, "Al": -0.1}, "charges_of_unlike_sites_e": {"Al1": 0.03, "Al2": -0.17, "Al3": -0.17, "Al4": -0.49, "Al5": 0.28}, "mean_basin_volumes_Å3": {"Ba": 26.4, "Pd": 28.4, "Al": 21.3}}, "structure": {"cell": {"a": 4.527, "c": 11.253}, "sites": [["Ba", "2g", 0, 0.5, 0.2478], ["Pd", "1a", 0, 0, 0], ["Al", "1b", 0.5, 0.5, 0], ["Al", "1c", 0.5, 0.5, 0.5], ["Al", "1d", 0, 0, 0.5], ["Al", "2g", 0, 0.5, 0.6347], ["Al", "2g", 0, 0.5, 0.8823]], "relaxed_in": "r²SCAN", "starting_structure": "a calculated one from the Alexandria database"}, "ground_state": {"method": "r²SCAN", "program": "our DFT code", "energy_above_hull_meV_per_atom": 63, "magnetic_order": "none"}, "run_times": {"this_property": ["Our DFT code, r²SCAN single point with Bader charges (10 atoms, 384 k-points): 27 s on 4 vCPUs (AMD EPYC)."]}}